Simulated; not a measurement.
{"formula": "CaFe2(PO4)2(OH)", "space_group": "Pbam", "property": "magnetic ground state among collinear orders", "method": {"name": "r²SCAN+U (U = 2.5 eV on Fe)", "program": "dft", "known_error": "On oxides and halides with a U in our tests, it told rightly whether a magnet has a net moment or is an antiferromagnet in 158 of 184, missed measured ordered moments by 0.3 μB on average, and gave an order to 10 of 11 that really have none. Its competing phases and elements may have used any of our builds. Put on one zero, their energies agreed within 0.13 meV per atom in nine of ten, but about one magnetic run in fifty ended in another state."}, "notes": ["The moments are spins alone, and a site's is that within a sphere whose radius is about 0.4 of its atom's shortest bond.", "A label such as Fe1 counts that element's sites, in the structure's order.", "In our tests on oxides, the gap in r²SCAN with a U missed measured ones by 0.5 eV on average, and was about as often too wide as too narrow."], "caution": "Some of these results are doubtful; see the notes after them.", "structure": {"cell": {"a": 9.552, "b": 10.821, "c": 6.421}, "sites": [["Ca", "4g", 0.0768, 0.2645, 0], ["Fe", "4e", 0, 0, 0.2624], ["Fe", "4h", 0.1608, 0.4447, 0.5], ["H", "4h", 0.1758, 0.118, 0.5], ["P", "4g", 0.2048, 0.5222, 0], ["P", "4h", 0.0877, 0.7554, 0.5], ["O", "4g", 0.1322, 0.0349, 0], ["O", "4g", 0.1475, 0.6517, 0], ["O", "4h", 0.0502, 0.615, 0.5], ["O", "4h", 0.1606, 0.0285, 0.5], ["O", "4h", 0.2524, 0.2736, 0.5], ["O", "8i", 0.0229, 0.8139, 0.3041], ["O", "8i", 0.1584, 0.4411, 0.1873]], "relaxed_in": "r²SCAN+U (U = 2.5 eV on Fe)", "starting_structure": "a measured one from the Crystallography Open Database"}, "values": {"magnetic_order": "antiferromagnetic", "kind_of_order_is_decided_in_this_method": true, "net_moment_μB_per_formula_unit": 0.0, "site_moments_μB": {"Fe1": [3.42, -3.42], "Fe2": [3.99, -3.99], "O4": [0.04, -0.04], "O5": [0.07, -0.07], "O6": [0.03, -0.03], "O7": [0.06, -0.06]}, "list_of_orders": [{"order": "the ground state's order (spins opposed in none of the Fe1–Fe1 pairs at 3.04 Å, all of the Fe2–Fe2 pairs at 3.29 Å, all of the Fe1–Fe1 pairs at 3.37 Å, all of the Fe1–Fe2 pairs at 3.64 Å and half at 5.28 Å)", "energy_meV_per_magnetic_atom": -35}, {"order": "spins opposed in none of the Fe1–Fe1 pairs at 3.04 Å, none of the Fe2–Fe2 pairs at 3.29 Å, all of the Fe1–Fe1 pairs at 3.37 Å, all of the Fe1–Fe2 pairs at 3.64 Å and all at 5.28 Å", "energy_meV_per_magnetic_atom": -34}, {"order": "spins opposed in none of the Fe1–Fe1 pairs at 3.04 Å, none of the Fe2–Fe2 pairs at 3.29 Å, all of the Fe1–Fe1 pairs at 3.37 Å, all of the Fe1–Fe2 pairs at 3.64 Å and none at 5.28 Å", "energy_meV_per_magnetic_atom": -34}, {"order": "spins opposed in all of the Fe1–Fe1 pairs at 3.04 Å, all of the Fe2–Fe2 pairs at 3.29 Å, none of the Fe1–Fe1 pairs at 3.37 Å, half of the Fe1–Fe2 pairs at 3.64 Å and half at 5.28 Å", "energy_meV_per_magnetic_atom": -26}, {"order": "parallel spins", "energy_meV_per_magnetic_atom": 0}]}, "ground_state": {"method": "r²SCAN+U", "program": "dft", "energy_above_hull_meV_per_atom": 0}, "notes_on_the_results": {"notes": ["By their coarse meshes of k-points, the list's energies can be several meV off.", "Spins are parallel out to 3.05 Å, and opposed in all of the Fe2–Fe2 pairs at 3.30 Å and in all of the Fe1–Fe1 pairs at 3.37 Å.", "This is the lowest state found from 47 collinear starts. The list's distances and energies, per Fe, are from rougher runs with fewer k-points, on the structure relaxed from parallel spins. With the two compared states relaxed and with the full k-points, this state lies 36 meV per Fe below parallel spins. The list leaves out further states, from −31 up.", "The electrons with a U may settle in several states, and this is the lowest that a search found in this cell."]}}